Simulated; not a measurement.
{"material": "amorphous Si₃₇Hf₃₄Al₂₉ oxide", "family": "amorphous high-κ oxides", "design": {"base": "Hf", "second": "Al", "second_percent": 29, "third": "Si", "third_percent": 37, "fourth": null, "fourth_percent": 0, "nitrogen": 0}, "nominal_atomic_percent": {"Al": 10.16, "Hf": 11.91, "O": 64.97, "Si": 12.96}, "method": "One cell of this glass, which learned potentials quenched from the melt and DFT then relaxed. One cell's values scatter about the glass's. Springs kept the hot anions from pairing. So fast a quench leaves more disorder than a real glass has, and the composition may really crystallise or unmix. VASP then calculated the cells in r²SCAN+rVV10 at one k-point, without spin. A cell counts as relaxed if no force is over 0.15 eV/Å. A learned potential proposes how the ions follow a strain or a field, and directions in which it slides are pinned. That can leave one cell's modulus a fifth too high. The moduli are Voigt's averages, an upper bound. Neighbours are counted within 1.32 times the cation's usual distance to its three nearest anions, and their means are over the cations. The mean bond length averages each kind of bond's median. The formation energy is from the elements' crystals and molecules, whose runs had their own cutoff and k-meshes, with no correction. The electrons' responses are plain r²SCAN's. The spectrum is of independent electrons on a finer mesh, with the empty bands raised by HSE06's shift. Tauc's line is fitted where α is 30,000 to 200,000 per cm, and no gap is given where it ends well below the cells' lowest transitions. The index is at 633 nm, from ε∞ in a finite field, with that spectrum's dispersion.", "check_against_measurements": {"summary": "Against measurements on dense films and bulk glasses of oxides and oxynitrides, this method's mean error, and its root-mean-square error in a change, were: density 1% low and 5% (45 cases); Young's modulus 18% low and 21% (29 cases); index 1% high and 3% (34 cases); dielectric constant κ 3% low and 37% (76 cases); Tauc gap 13% low and 23% (31 cases, and 1 with no value). Over amorphous materials of all sorts, they were 1% high and 2% for 50 bond lengths, and 1% high and 13% for 53 coordination numbers. No formation energy or thermal conductivity was compared.", "properties": {"density": {"bar": "met", "least_change_taken_as_resolved": "12%"}, "Young's modulus": {"bar": "missed, with an error in a change of 21% (23% among films), against a bar of 11% and 64% for predicting no change", "least_change_taken_as_resolved": "26%"}, "refractive index": {"bar": "missed, with an error in a change of 4.1% among films, against a bar of 3.5% and 19% for predicting no change", "least_change_taken_as_resolved": "7%"}, "dielectric constant κ": {"bar": "missed, with an error in a change of 37% (45% among films), against a bar of 15% and 90% for predicting no change", "least_change_taken_as_resolved": "57%"}, "Tauc gap": {"bar": "missed, with an error in a change of 23%, against a bar of 9% and 39% for predicting no change", "least_change_taken_as_resolved": "26%"}, "mean bond length": {"bar": "missed, with an error in a change of 2.7% among films, against a bar of 2% and 22% for predicting no change", "least_change_taken_as_resolved": "4%"}, "mean coordination number": {"bar": "missed, with an error in a change of 13% (15% among films), against a bar of 10% and 69% for predicting no change", "least_change_taken_as_resolved": "17%"}}}, "atoms_in_the_cell": {"Al": 10, "Hf": 12, "O": 65, "Si": 13}, "density_g_per_cm3": 5.142, "mean_coordination": 4.829, "mean_bond_length_angstrom": 1.883, "formation_energy_ev_per_atom": -3.276, "static_dielectric_constant": 10.945, "refractive_index": 1.762, "tauc_gap_ev": 5.863, "electronic_dielectric_constant": 3.046, "hse06_gap_between_levels_at_gamma_ev": 5.145, "failures": ["It gave no elastic constants. They came out unstable, which this method's noise can cause."], "structure_from_the_learned_potential": {"cubic_cell_side_angstrom": 10.769, "positions_angstrom": {"Al": [[5.183, 5.903, 9.764], [0.949, 7.044, 5.142], [2.193, 9.41, 3.305], [7.896, 2.71, 9.041], [0.832, 4.113, 4.177], [6.567, 10.65, 10.04], [1.758, 9.991, 8.569], [1.868, 1.495, 3.481], [6.472, 3.991, 1.017], [6.936, 3.35, 5.887]], "Hf": [[7.572, 1.626, 3.084], [3.515, 8.775, 6.372], [4.729, 0.722, 2.008], [10.223, 4.802, 7.432], [7.268, 8.024, 8.936], [1.656, 2.505, 6.74], [9.259, 4.999, 10.626], [3.925, 8.847, 10.248], [3.909, 5.703, 4.86], [4.773, 7.69, 2.338], [6.053, 0.54, 7.089], [2.074, 5.698, 1.447]], "O": [[3.308, 9.032, 8.387], [5.467, 7.636, 9.964], [10.579, 7.258, 3.875], [6.324, 0.121, 2.825], [9.251, 8.385, 1.853], [1.426, 10.721, 4.348], [7.77, 8.792, 4.516], [8.973, 8.063, 8.024], [4.881, 10.102, 6.049], [10.082, 9.561, 5.582], [5.926, 1.927, 5.254], [5.854, 4.784, 6.158], [0.276, 1.112, 6.507], [0.588, 8.712, 8.854], [4.932, 0.957, 8.855], [3.772, 1.414, 3.712], [5.917, 2.451, 1.772], [5.505, 7.203, 4.239], [7.656, 9.279, 10.616], [3.676, 5.798, 8.91], [3.362, 7.492, 0.774], [7.762, 10.572, 6.488], [6.662, 7.859, 1.859], [1.868, 2.709, 4.753], [3.232, 1.572, 0.084], [6.32, 9.717, 8.512], [4.313, 3.836, 4.435], [2.346, 0.401, 2.049], [2.215, 1.083, 8.474], [7.867, 6.134, 4.184], [0.206, 6.833, 6.809], [3.982, 6.909, 6.437], [8.181, 6.877, 10.655], [8.278, 4.914, 6.732], [7.876, 4.703, 1.947], [2.067, 4.639, 10.581], [6.584, 5.95, 8.555], [6.939, 7.233, 6.413], [1.115, 8.703, 2.173], [3.645, 2.023, 6.396], [3.687, 3.262, 8.923], [7.122, 2.515, 7.434], [1.751, 4.309, 2.654], [7.576, 1.194, 9.741], [1.522, 4.209, 8.012], [3.546, 6.239, 2.944], [9.451, 3.661, 8.892], [2.137, 10.072, 10.396], [9.993, 4.611, 3.635], [3.938, 9.41, 2.84], [7.71, 3.468, 4.252], [0.094, 3.74, 5.971], [0.449, 1.264, 0.343], [0.365, 2.081, 2.814], [5.115, 10.265, 0.337], [1.68, 9.801, 6.756], [0.16, 6.424, 1.314], [5.257, 5.122, 0.533], [10.311, 3.69, 0.784], [10.331, 6.134, 9.118], [1.847, 5.518, 5.01], [8.832, 1.734, 1.621], [8.721, 0.51, 4.196], [7.494, 3.915, 10.322], [2.255, 8.26, 4.762]], "Si": [[8.552, 10.047, 5.203], [3.571, 1.697, 9.222], [6.879, 5.709, 6.982], [10.365, 2.21, 1.419], [10.641, 7.696, 2.331], [8.443, 4.783, 3.492], [10.476, 7.563, 8.25], [7.957, 8.103, 0.965], [1.91, 0.641, 0.505], [2.7, 4.552, 9.122], [7.051, 7.393, 4.758], [0.6, 10.507, 5.767], [4.325, 2.331, 4.962]]}}, "structure_relaxed_by_dft": {"cubic_cell_side_angstrom": 10.722, "positions_angstrom": {"Al": [[5.262, 5.9, 9.832], [0.953, 6.981, 5.123], [2.285, 9.201, 3.165], [7.797, 2.801, 9.002], [0.873, 4.068, 4.132], [6.521, 10.682, 9.999], [1.766, 9.926, 8.502], [1.84, 1.364, 3.479], [6.44, 3.977, 1.093], [6.873, 3.387, 5.857]], "Hf": [[7.512, 1.634, 3.129], [3.53, 8.728, 6.29], [4.722, 0.54, 2.063], [10.159, 4.796, 7.411], [7.268, 8.048, 8.966], [1.655, 2.504, 6.717], [9.228, 5.044, 10.668], [3.958, 8.824, 10.145], [3.911, 5.699, 4.782], [4.886, 7.356, 2.019], [5.986, 0.592, 7.076], [1.925, 5.868, 1.461]], "O": [[3.32, 8.959, 8.304], [5.566, 7.615, 10.2], [10.469, 7.245, 3.914], [6.339, 0.074, 2.896], [9.346, 8.575, 1.826], [1.394, 10.517, 4.267], [7.714, 8.821, 4.462], [8.903, 8.027, 7.945], [4.843, 10.12, 5.99], [9.999, 9.489, 5.604], [5.902, 1.931, 5.191], [5.781, 4.8, 6.127], [0.326, 1.072, 6.433], [0.549, 8.709, 8.812], [4.886, 0.992, 8.851], [3.724, 1.323, 3.707], [5.888, 2.419, 1.801], [5.488, 7.086, 4.063], [7.657, 9.369, 10.602], [3.805, 5.755, 8.913], [3.323, 7.383, 0.585], [7.686, 10.505, 6.545], [6.812, 7.888, 2.001], [1.865, 2.642, 4.708], [3.148, 1.527, 0.159], [6.194, 9.668, 8.532], [4.295, 3.819, 4.322], [2.276, 0.18, 2.06], [2.196, 1.068, 8.445], [7.897, 6.158, 4.104], [0.219, 6.806, 6.78], [4.004, 6.87, 6.387], [8.204, 6.97, 10.649], [8.207, 4.948, 6.701], [7.911, 4.664, 1.92], [1.966, 4.848, 10.511], [6.54, 6.067, 8.505], [6.861, 7.251, 6.274], [1.294, 8.179, 2.114], [3.658, 2.084, 6.38], [3.632, 3.268, 9.045], [7.029, 2.552, 7.398], [1.688, 4.385, 2.587], [7.522, 1.265, 9.669], [1.555, 4.246, 7.969], [3.48, 6.246, 2.877], [9.351, 3.707, 8.872], [2.162, 9.964, 10.328], [9.972, 4.547, 3.667], [4.013, 9.179, 2.604], [7.644, 3.503, 4.236], [0.094, 3.692, 5.982], [0.394, 1.122, 0.33], [0.428, 2.043, 2.738], [5.11, 10.269, 0.314], [1.689, 9.697, 6.697], [10.548, 6.278, 1.333], [5.332, 5.334, 0.795], [10.234, 3.587, 0.704], [10.272, 6.138, 9.092], [1.849, 5.458, 4.994], [8.778, 1.672, 1.66], [8.68, 0.597, 4.303], [7.317, 4.014, 10.258], [2.294, 8.149, 4.696]], "Si": [[8.483, 10.025, 5.239], [3.511, 1.694, 9.258], [6.805, 5.77, 6.919], [10.303, 2.135, 1.382], [10.511, 7.588, 2.352], [8.439, 4.772, 3.484], [10.412, 7.544, 8.199], [8.003, 8.219, 1.004], [1.866, 0.536, 0.526], [2.696, 4.61, 9.114], [7.006, 7.399, 4.618], [0.597, 10.397, 5.712], [4.289, 2.328, 4.899]]}}, "run_times": ["melt and quench on the learned potential PET-MAD-S 1.6 (with VASP's single points, to correct its pressure), 6 runs (100 atoms): 3,083 to 7,931 s each on 4 vCPUs (AMD EPYC, Intel Xeon).", "r²SCAN+rVV10 relaxation in VASP, 6 runs (100 atoms): 306 to 965 s each on 16 vCPUs (AMD EPYC, Intel Xeon).", "r²SCAN response to a field in VASP, 4 runs (100 atoms): 1,214 to 2,269 s each on 16 vCPUs (AMD EPYC).", "r²SCAN+rVV10 force constants in VASP, 4 runs (100 atoms): 539 to 1,454 s each on 16 vCPUs (AMD EPYC).", "r²SCAN+rVV10 elastic constants in VASP, 5 runs (100 atoms): 689 to 1,258 s each on 16 vCPUs (AMD EPYC, Intel Xeon).", "HSE06 levels in VASP, 4 runs (100 atoms): 107 to 260 s each on 16 vCPUs (AMD EPYC, Intel Xeon).", "r²SCAN optical spectrum in VASP, 4 runs (100 atoms): 483 to 681 s each on 16 vCPUs (AMD EPYC).", "r²SCAN+rVV10 elastic constants in VASP, with no result: 2,049 s on 16 vCPUs (AMD EPYC)."]}